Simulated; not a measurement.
{"formula": "CuZn2WO6", "space_group": "P1", "property": "band gap and magnetic moments under pressure", "method": {"name": "r²SCAN, from cells of slightly less and more volume with the shape and atoms relaxed, at 0 K", "program": "dft", "known_error": "In our tests of r²SCAN on nine mostly stiff crystals without moments, the gap's dE/d ln V was on average 1.0 eV from the measured one and its dE/dP 7 meV per GPa, though a soft crystal's error per GPa can be many times that, and those tests say nothing of a magnet's slopes."}, "notes": ["The slopes leave out spin–orbit coupling, which can change them.", "The remaining notes are on the crystal's structure and ground state.", "r²SCAN can choose the wrong magnetic order, or give one to a crystal that really has none."], "caution": "Some of these results are doubtful; see the notes after them.", "structure": {"cell": {"a": 4.906, "b": 5.33, "c": 5.353, "alpha": 64.22, "beta": 63.94, "gamma": 89.94}, "sites": [["Cu", "1a", 0, 0, 0], ["Zn", "1a", 0.1927, 0.6836, 0.5421], ["Zn", "1a", 0.7523, 0.1419, 0.5541], ["W", "1a", 0.488, 0.4961, 0.0067], ["O", "1a", 0.145, 0.2356, 0.1328], ["O", "1a", 0.2398, 0.7394, 0.1435], ["O", "1a", 0.4968, 0.3368, 0.3832], ["O", "1a", 0.5476, 0.7462, 0.5903], ["O", "1a", 0.799, 0.3053, 0.8245], ["O", "1a", 0.8809, 0.8141, 0.8162]], "relaxed_in": "r²SCAN", "starting_structure": "a calculated one from the Materials Project"}, "values": {"gap_slope_with_pressure_meV_per_GPa": null, "gap_slope_with_log_volume_eV": null, "least_direct_gap_slope_with_log_volume_eV": null, "log_moment_slope_with_log_volume": 0.37, "hydrostatic_bulk_modulus_GPa": 75.6}, "ground_state": {"method": "r²SCAN", "program": "dft", "energy_above_hull_meV_per_atom": 84, "band_gap_eV": 1.51, "band_gap_with_spin_orbit_eV": 1.49, "magnetic_order": "antiferromagnetic"}, "notes_on_the_results": {"notes": ["With 2% less and more volume (steps of 0.02 in ln V), and the shape and atoms relaxed, in the same magnetic order, the pressure changes by +1.55 and −1.47 GPa, which is a bulk modulus of 75.6 GPa. Each 1% of volume changes a by −0.18%, b by 0.12% and c by 0.51%, and the angles too.", "The r²SCAN gap changes by −43 meV when squeezed and by −24 meV when stretched. Those make no single slope. The squeezed side alone gives a dE/d ln V of 2.13 eV and the stretched side −1.22, and neither counts as a result.", "The least direct gap changes by −10 meV when squeezed and by +2 meV when stretched. Those make no single slope. The squeezed side alone gives a dE/d ln V of 0.50 eV and the stretched side 0.09, and neither counts as a result.", "The integral of the spin density's size, which is 0.11 μB per atom, changes by −0.70% when squeezed and by +0.76% when stretched, so d ln m/d ln V is 0.37.", "The remaining notes are on the crystal's structure and ground state.", "Without a U, the gap in r²SCAN of a compound with moments on an open d shell can be several times too narrow."]}, "run_times": {"this_property": ["r²SCAN relaxation in a fixed cell, 11 runs (20 atoms, 196 k-points, spin-polarised): from 74 s (5 steps) to 1.9 min (7 steps) on 16 vCPUs (AMD EPYC), summing to 16 min.", "r²SCAN single point with band energies, 3 runs (20 atoms, 196 k-points, spin-polarised): from 41 s (bands at 98 k-points) to 51 s (bands at 97 k-points) on 16 vCPUs (AMD EPYC), summing to 2.2 min.", "Together these used 4.9 vCPU-hours."]}}